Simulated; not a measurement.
{"formula": "PdRhTeO6", "space_group": "P-31c", "property": "band gap", "method": {"name": "HSE06, without phonons or spin–orbit coupling", "program": "dft", "known_error": "In our one test on a magnet of a 4d or 5d metal HSE06's gap was about 2 eV wider than the measured one, and in 44 magnetic insulators of 3d metals it missed by 0.7 eV on average."}, "notes": ["Whether the gap is direct is judged in the zone of the magnetic cell, which is twice as large as the crystal's primitive cell and folds its bands.", "HSE06 with spin–orbit coupling isn't set up here for magnets.", "Spin–orbit coupling, which is left out, may change this gap.", "The remaining notes are on the crystal's structure and ground state.", "Without a U, r²SCAN can turn an insulating oxide or halide with moments into a metal.", "r²SCAN can give a metal moments that are too large, or that the real one lacks, and can choose the wrong order."], "caution": "Some of these results are doubtful; see the notes after them.", "values": {"band_gap_eV": 0.64, "gap_type": "indirect", "least_direct_gap_eV": 0.74, "band_gap_with_spin_orbit_eV": null, "sizes_of_the_largest_moments_within_atomic_spheres_μB": {"Pd": 0.65}}, "structure": {"cell": {"a": 5.134, "c": 8.926}, "sites": [["Pd", "2b", 0, 0, 0], ["Rh", "2c", "1/3", "2/3", 0.25], ["Te", "2d", "2/3", "1/3", 0.25], ["O", "12i", 0.0071, 0.3586, 0.6299]], "relaxed_in": "r²SCAN", "starting_structure": "a calculated one from the Alexandria database"}, "ground_state": {"method": "r²SCAN", "program": "dft", "energy_above_hull_meV_per_atom": 53, "band_gap_eV": 0.0, "band_gap_with_spin_orbit_eV": 0.0, "magnetic_order": "antiferromagnetic"}, "notes_on_the_results": {"notes": ["HSE06 can hold up moments and open a false gap in a compound of a 4d or 5d metal that is really a metal, as many ruthenates and molybdates are.", "The structure was relaxed as a metal's, since r²SCAN leaves it no gap.", "The remaining notes are on the crystal's structure and ground state.", "In its magnetic order, a distortion strains the crystal by up to 2.8% and shifts atoms by up to 0.05 Å, which is averaged out in the structure that is given."]}, "run_times": {"this_property": ["HSE06 single point with band energies, 3 runs (36 atoms, 45 k-points, spin-polarised): from 1.8 min (bands at 7 k-points) to 2.8 min (bands at 12 k-points) on 32 vCPUs, summing to 7.2 min.", "PBEsol+U single point, 4 runs (36 atoms, 12 k-points, spin-polarised): 20 to 27 s each on 4 vCPUs, summing to 93 s.", "PBEsol+U search for the lowest filling of the orbitals (36 atoms, 12 k-points, spin-polarised, light settings): 38 s on 4 vCPUs (AMD EPYC).", "PBEsol+U single point, 2 runs (36 atoms, 12 k-points, spin-polarised): 22 to 28 s each on 4 vCPUs (AMD EPYC).", "Together these used 4.0 vCPU-hours."]}}